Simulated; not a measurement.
{"formula": "C11H17N5O5", "space_group": "C2", "property": "electric field gradients and quadrupole couplings", "method": {"name": "r²SCAN+rVV10", "program": "dft", "known_error": "In our tests on 74 crystals, 83 quadrupole couplings of various elements lay typically 10% from the measured ones, and within 25% four times in five, though small ones can be far off."}, "notes": ["The gradients are for atoms at rest. Vzz is the tensor's principal value of largest size. A coupling is the size of eQVzz/h, for the isotope's tabulated quadrupole moment Q (Stone, IAEA, INDC(NDS)-0833, 2021). A site's number counts its element's sites in the structure's order.", "Our tests had no ²H, and no ¹⁴N in a molecule. Where water or a CH₃, NH₃ or NH₄ group turns, a measured coupling is an average, and can be far smaller.", "The remaining notes are on the crystal's structure and ground state.", "In a crystal of molecules, the gap in r²SCAN+rVV10 was typically 35 to 45% narrower than by G₀W₀ in our tests."], "caution": "Some of these results are doubtful; see the notes after them.", "values": {"sites": {"C1": {"Vzz_1e21_V_per_m2": 4.2, "asymmetry": 0.12}, "C2": {"Vzz_1e21_V_per_m2": 2.99, "asymmetry": 0.44}, "C3": {"Vzz_1e21_V_per_m2": 2.9, "asymmetry": 0.37}, "C4": {"Vzz_1e21_V_per_m2": 3.1, "asymmetry": 0.31}, "C5": {"Vzz_1e21_V_per_m2": -3.7, "asymmetry": 0.79}, "C6": {"Vzz_1e21_V_per_m2": 4.56, "asymmetry": 0.09}, "C7": {"Vzz_1e21_V_per_m2": 2.99, "asymmetry": 0.68}, "C8": {"Vzz_1e21_V_per_m2": 3.49, "asymmetry": 0.17}, "C9": {"Vzz_1e21_V_per_m2": 0.7, "asymmetry": 0.79}, "C10": {"Vzz_1e21_V_per_m2": -2.27, "asymmetry": 0.08}, "C11": {"Vzz_1e21_V_per_m2": 1.68, "asymmetry": 0.54}, "H1": {"Vzz_1e21_V_per_m2": 2.74, "asymmetry": 0.2, "isotope": "2H", "quadrupole_coupling_size_MHz": 0.189, "highest_NQR_line_MHz": 0.151}, "H2": {"Vzz_1e21_V_per_m2": 2.69, "asymmetry": 0.09, "isotope": "2H", "quadrupole_coupling_size_MHz": 0.186, "highest_NQR_line_MHz": 0.144}, "H3": {"Vzz_1e21_V_per_m2": 2.7, "asymmetry": 0.08, "isotope": "2H", "quadrupole_coupling_size_MHz": 0.187, "highest_NQR_line_MHz": 0.144}, "H4": {"Vzz_1e21_V_per_m2": 3.34, "asymmetry": 0.18, "isotope": "2H", "quadrupole_coupling_size_MHz": 0.231, "highest_NQR_line_MHz": 0.183}, "H5": {"Vzz_1e21_V_per_m2": 4.27, "asymmetry": 0.11, "isotope": "2H", "quadrupole_coupling_size_MHz": 0.295, "highest_NQR_line_MHz": 0.229}, "H6": {"Vzz_1e21_V_per_m2": 2.58, "asymmetry": 0.06, "isotope": "2H", "quadrupole_coupling_size_MHz": 0.178, "highest_NQR_line_MHz": 0.137}, "H7": {"Vzz_1e21_V_per_m2": 2.58, "asymmetry": 0.08, "isotope": "2H", "quadrupole_coupling_size_MHz": 0.178, "highest_NQR_line_MHz": 0.137}, "H8": {"Vzz_1e21_V_per_m2": 2.6, "asymmetry": 0.03, "isotope": "2H", "quadrupole_coupling_size_MHz": 0.179, "highest_NQR_line_MHz": 0.136}, "H9": {"Vzz_1e21_V_per_m2": 3.85, "asymmetry": 0.16, "isotope": "2H", "quadrupole_coupling_size_MHz": 0.266, "highest_NQR_line_MHz": 0.21}, "H10": {"Vzz_1e21_V_per_m2": 2.85, "asymmetry": 0.07, "isotope": "2H", "quadrupole_coupling_size_MHz": 0.197, "highest_NQR_line_MHz": 0.151}, "H11": {"Vzz_1e21_V_per_m2": 3.08, "asymmetry": 0.18, "isotope": "2H", "quadrupole_coupling_size_MHz": 0.213, "highest_NQR_line_MHz": 0.169}, "H12": {"Vzz_1e21_V_per_m2": 2.67, "asymmetry": 0.08, "isotope": "2H", "quadrupole_coupling_size_MHz": 0.185, "highest_NQR_line_MHz": 0.142}, "H13": {"Vzz_1e21_V_per_m2": 2.46, "asymmetry": 0.07, "isotope": "2H", "quadrupole_coupling_size_MHz": 0.17, "highest_NQR_line_MHz": 0.13}, "H14": {"Vzz_1e21_V_per_m2": 2.62, "asymmetry": 0.08, "isotope": "2H", "quadrupole_coupling_size_MHz": 0.181, "highest_NQR_line_MHz": 0.14}, "H15": {"Vzz_1e21_V_per_m2": 2.94, "asymmetry": 0.07, "isotope": "2H", "quadrupole_coupling_size_MHz": 0.203, "highest_NQR_line_MHz": 0.156}, "H16": {"Vzz_1e21_V_per_m2": 2.44, "asymmetry": 0.17, "isotope": "2H", "quadrupole_coupling_size_MHz": 0.169, "highest_NQR_line_MHz": 0.133}, "H17": {"Vzz_1e21_V_per_m2": 2.58, "asymmetry": 0.07, "isotope": "2H", "quadrupole_coupling_size_MHz": 0.178, "highest_NQR_line_MHz": 0.136}, "O1": {"Vzz_1e21_V_per_m2": -18.6, "asymmetry": 0.95, "isotope": "17O", "quadrupole_coupling_size_MHz": 11.5, "highest_NQR_line_MHz": 3.07}, "O2": {"Vzz_1e21_V_per_m2": -17.5, "asymmetry": 0.91, "isotope": "17O", "quadrupole_coupling_size_MHz": 10.8, "highest_NQR_line_MHz": 2.91}, "O3": {"Vzz_1e21_V_per_m2": -14.1, "asymmetry": 0.83, "isotope": "17O", "quadrupole_coupling_size_MHz": 8.73, "highest_NQR_line_MHz": 2.38}, "O4": {"Vzz_1e21_V_per_m2": 18.1, "asymmetry": 0.95, "isotope": "17O", "quadrupole_coupling_size_MHz": 11.2, "highest_NQR_line_MHz": 3.0}, "O5": {"Vzz_1e21_V_per_m2": 15.7, "asymmetry": 0.97, "isotope": "17O", "quadrupole_coupling_size_MHz": 9.74, "highest_NQR_line_MHz": 2.59}, "N1": {"Vzz_1e21_V_per_m2": -5.97, "asymmetry": 0.46, "Vzz_axis": "along b", "isotope": "14N", "quadrupole_coupling_size_MHz": 2.95, "highest_NQR_line_MHz": 2.55}, "N2": {"Vzz_1e21_V_per_m2": -6.77, "asymmetry": 0.51, "Vzz_axis": "at 58° to its shortest bond (to C)", "isotope": "14N", "quadrupole_coupling_size_MHz": 3.34, "highest_NQR_line_MHz": 2.94}, "N3": {"Vzz_1e21_V_per_m2": 8.59, "asymmetry": 0.83, "Vzz_axis": "at 56° to its shortest bond (to C)", "isotope": "14N", "quadrupole_coupling_size_MHz": 4.25, "highest_NQR_line_MHz": 4.07}, "N4": {"Vzz_1e21_V_per_m2": -5.24, "asymmetry": 0.57, "Vzz_axis": "at 89° to its shortest bond (to C)", "isotope": "14N", "quadrupole_coupling_size_MHz": 2.59, "highest_NQR_line_MHz": 2.31}, "N5": {"Vzz_1e21_V_per_m2": -5.97, "asymmetry": 0.42, "Vzz_axis": "at 54° to its shortest bond (to C)", "isotope": "14N", "quadrupole_coupling_size_MHz": 2.95, "highest_NQR_line_MHz": 2.53}}}, "structure": {"cell": {"a": 17.122, "b": 7.215, "c": 10.317, "beta": 93.63}, "sites": [["C", "4c", 0.0497, 0.0169, 0.3412], ["C", "4c", 0.0736, 0.9327, 0.7517], ["C", "4c", 0.1117, 0.8369, 0.8712], ["C", "4c", 0.114, 0.5285, 0.4243], ["C", "4c", 0.1211, 0.1124, 0.7515], ["C", "4c", 0.1227, 0, 0.9653], ["C", "4c", 0.1598, 0.5358, 0.6406], ["C", "4c", 0.1867, -0.0251, 0.0709], ["C", "4c", 0.1932, 0.5492, 0.3922], ["C", "4c", 0.2345, 0.5658, 0.2806], ["C", "4c", 0.249, 0.0675, 0.5035], ["H", "4c", -0.0016, 0.5139, 0.374], ["H", "4c", 0.0267, 0.1376, 0.3906], ["H", "4c", 0.052, 0.8989, 0.4081], ["H", "4c", 0.0594, 0.5149, 0.2416], ["H", "4c", 0.0769, 0.3657, 0.9931], ["H", "4c", 0.0674, 0.033, 0.0082], ["H", "4c", 0.0777, 0.8536, 0.6618], ["H", "4c", 0.087, 0.2258, 0.7062], ["H", "4c", 0.0853, 0.6371, -0.0102], ["H", "4c", 0.1084, 0.0492, 0.314], ["H", "4c", 0.1315, 0.3135, 0.1099], ["H", "4c", 0.1437, 0.5274, 0.741], ["H", "4c", 0.1703, 0.7892, 0.8481], ["H", "4c", 0.1686, 0.8633, 0.1349], ["H", "4c", 0.2172, 0.5603, 0.1785], ["H", "4c", 0.2178, 0.1117, 0.2336], ["H", "4c", 0.2412, 0.9318, 0.0287], ["O", "4c", -0.0045, 0.9725, 0.7749], ["O", "4c", 0.0647, 0.6904, 0.9083], ["O", "4c", 0.0929, 0.4082, 0.0795], ["O", "4c", 0.1438, 0.1528, 0.8816], ["O", "4c", 0.1982, 0.1421, 0.1423], ["N", "4c", 0.0532, 0.5194, 0.3386], ["N", "4c", 0.0999, 0.5218, 0.5516], ["N", "4c", 0.1779, 0.0944, 0.5462], ["N", "4c", 0.1906, 0.0926, 0.6766], ["N", "4c", 0.2349, 0.5599, 0.6237]], "relaxed_in": "r²SCAN+rVV10", "starting_structure": "a measured one from the Crystallography Open Database"}, "ground_state": {"method": "r²SCAN+rVV10", "program": "dft", "energy_above_hull_meV_per_atom": 239, "magnetic_order": "none"}, "notes_on_the_results": {"notes": ["By Löwdin's projections, N1's p orbital along the axis of Vzz holds 1.61 electrons, and the two across it 1.30 each on average; N2's p orbital along the axis of Vzz holds 1.56 electrons, and the two across it 1.22 each on average; N3's p orbital along the axis of Vzz holds 0.97 electrons, and the two across it 1.42 each on average. These counts move charge from anions to cations, so they compare only between sites with like neighbours, and to about 0.03 electron. In our tests such counts followed large changes of a gradient, but not always those of about 10%.", "Where the asymmetry is near 1, Vzz's sign and axis say little.", "The remaining notes are on the crystal's structure and ground state.", "The crystal's relaxation moved far from the starting structure.", "Its volume ends 7% smaller than in the measured structure from which it began. The calculation leaves out thermal and zero-point expansion."]}, "run_times": {"this_property": ["r²SCAN+rVV10 single point with electric field gradients (76 atoms, 60 k-points): 39 s on 16 vCPUs (Intel Xeon).", "r²SCAN+rVV10 single point (76 atoms, 60 k-points): 70 s on 16 vCPUs (AMD EPYC).", "Together these used 29 vCPU-minutes."]}}